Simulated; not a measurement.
{"formula": "BaRh2Ge2", "space_group": "Fddd", "property": "Bader charges", "method": {"name": "r²SCAN, with Bader's analysis of the density", "program": "our DFT code", "known_error": "In our tests on over 100 crystals, our DFT code's and VASP's mean charges of an element differed by 0.01 e in the median, and by about 0.3 e at most, in perchlorates, where our DFT code's match a calculation with all the electrons."}, "notes": ["A Bader charge is not an oxidation state: in a salt it's usually smaller, and in an alloy it also counts how the atoms share the space.", "Our own script averages the atoms' charges, and gives any maximum of the density on a bond between two like atoms of a non-metal or metalloid to those atoms.", "Electrons between the atoms, as in an electride, count as an atom's unless the density has a maximum there."], "caution": "The crystal's structure or ground state is in some doubt; see the notes after the results.", "structure": {"origin_choice": 2, "cell": {"a": 6.578, "b": 10.754, "c": 12.347}, "sites": [["Ba", "8a", 0.125, 0.125, 0.125], ["Rh", "16g", 0.125, 0.125, 0.5043], ["Ge", "16f", 0.125, 0.4459, 0.125]], "relaxed_in": "r²SCAN", "starting_structure": "a calculated one from the Alexandria database"}, "values": {"mean_charges_e": {"Ba": 1.33, "Rh": -0.69, "Ge": 0.02}, "mean_basin_volumes_Å3": {"Ba": 26.5, "Rh": 21.6, "Ge": 19.8}}, "ground_state": {"method": "r²SCAN", "program": "our DFT code", "energy_above_hull_meV_per_atom": 51, "magnetic_order": "none"}, "notes_on_the_results": {"notes": ["The remaining notes are on the crystal's structure and ground state.", "The crystal lies 51 meV per atom above another structure of this formula, one from the Materials Project in space group I4/mmm."]}, "run_times": {"this_property": ["Our DFT code, r²SCAN single point with Bader charges (10 atoms, 384 k-points): 37 s on 4 vCPUs (Intel Xeon)."]}}